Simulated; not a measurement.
{"formula": "Bi4Ti3O12", "space_group": "C2/m", "property": "Bader charges", "method": {"name": "r²SCAN, with Bader's analysis of the density", "program": "our DFT code", "known_error": "In our tests on over 100 crystals, our DFT code's and VASP's mean charges of an element differed by 0.01 e in the median, and by about 0.3 e at most, in perchlorates, where our DFT code's match a calculation with all the electrons."}, "notes": ["Sites are numbered by element in the order of the structure's list, and are given only where an element's atoms differ by 0.05 e or more.", "A Bader charge is not an oxidation state: in a salt it's usually smaller, and in an alloy it also counts how the atoms share the space.", "Our own script averages the atoms' charges, and gives any maximum of the density on a bond between two like atoms of a non-metal or metalloid to those atoms.", "The values leave out spin–orbit coupling.", "The remaining notes are on the crystal's structure and ground state.", "With spin–orbit coupling a gap in r²SCAN is usually too narrow, so it needn't be nearer the real one than the gap without."], "values": {"mean_charges_e": {"Bi": 1.98, "Ti": 2.33, "O": -1.24}, "charges_of_unlike_sites_e": {"O1": -1.26, "O2": -1.22, "O3": -1.28, "O4": -1.19, "O5": -1.25}, "mean_basin_volumes_Å3": {"Bi": 18.2, "Ti": 6.9, "O": 12.7}}, "structure": {"cell": {"a": 5.486, "b": 5.403, "c": 16.711, "beta": 96.93}, "sites": [["Bi", "4i", 0.2517, 0, 0.5765], ["Bi", "4i", 0.3687, 0, 0.8666], ["Ti", "2a", 0, 0, 0], ["Ti", "4i", 0.116, 0, 0.257], ["O", "4e", 0.25, 0.25, 0], ["O", "4h", 0, 0.25, 0.5], ["O", "4i", 0.0231, 0, 0.1193], ["O", "4i", 0.1422, 0, 0.3635], ["O", "8j", 0.1713, 0.2401, 0.7665]], "relaxed_in": "r²SCAN", "starting_structure": "a calculated one from the Alexandria database"}, "ground_state": {"method": "r²SCAN", "program": "our DFT code", "energy_above_hull_meV_per_atom": 30, "magnetic_order": "none"}, "notes_on_the_results": {"notes": ["The remaining notes are on the crystal's structure and ground state.", "The crystal lies 30 meV per atom above another structure of this formula, one from the Materials Project in space group Pc.", "Without spin–orbit coupling, a wide gap in r²SCAN of an oxide of Bi is typically within about 10% of the measured edge of absorption."]}, "run_times": {"this_property": ["Our DFT code, r²SCAN single point with Bader charges (19 atoms, 192 k-points): 14 s on 16 vCPUs (AMD EPYC)."]}}